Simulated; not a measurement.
{"formula": "Cs2ThO3", "space_group": "C2/m", "property": "effective masses", "method": {"name": "r²SCAN without spin–orbit coupling or phonons, as the bare bands' conductivity masses, averaged over each edge's carriers at 300 K", "program": "The DFT code and BoltzTraP2 26.3.1", "known_error": "We have no test on the bands of thorium, whose masses depend strongly on the functional."}, "notes": ["A carrier's mass is the harmonic mean over directions.", "The distance to the next band is the least at one k-point, among the states within 0.1 eV of the edge.", "In reality an actinide's 5f bands are much changed by spin–orbit coupling and by correlation, which are left out, so the figures for any edge that is made of them are only a rough guide.", "Coordinates of k are in the reciprocal axes of the conventional cell.", "The remaining notes are on the crystal's structure and ground state.", "The gap in r²SCAN is typically 20 to 30% too narrow, by our tests.", "With spin–orbit coupling a gap in r²SCAN is usually too narrow, so it needn't be nearer the real one than the gap without."], "caution": "The crystal's structure or ground state is in some doubt; see the notes after the results.", "values": {"electron_mass_mₑ": 0.77, "electron_masses_by_direction_mₑ": {"at 7° from a": 0.5, "along b": 0.83, "at 7° from the normal to the ab plane": 1.5}, "electron_density_of_states_mass_mₑ": 1.5, "effective_density_of_conduction_states_at_300_K_per_cm3": 4.4e+19, "conduction_bottom_at": "zone-boundary point k = (0.5, 0.5, −0.5)", "distance_to_the_next_conduction_band_eV": 0.61, "hole_mass_mₑ": 2.6, "hole_masses_by_direction_mₑ": {"at 4° from [10−1]": 1.8, "along b": 3.2, "at 2° from [101]": 3.8}, "hole_density_of_states_mass_mₑ": 5.5, "effective_density_of_valence_states_at_300_K_per_cm3": 3.3e+20, "valence_top_at": "near k = (0, 0.5, 0)", "distance_to_the_next_valence_band_eV": 0.02}, "structure": {"cell": {"a": 6.647, "b": 11.465, "c": 7.401, "beta": 107.72}, "sites": [["Cs", "2a", 0, 0, 0], ["Cs", "2d", 0, 0.5, 0.5], ["Cs", "4g", 0, 0.341, 0], ["Th", "4h", 0, 0.1668, 0.5], ["O", "4i", 0.1503, 0, 0.6767], ["O", "8j", 0.2311, 0.2059, 0.3193]], "relaxed_in": "r²SCAN", "starting_structure": "a calculated one from the Alexandria database"}, "ground_state": {"method": "r²SCAN", "program": "dft", "energy_above_hull_meV_per_atom": 0, "magnetic_order": "none"}, "notes_on_the_results": {"notes": ["The remaining notes are on the crystal's structure and ground state.", "Learned potentials relaxed some other structures of this formula and put them higher, and DFT didn't calculate them, so one may still be lower."]}, "run_times": {"this_property": ["r²SCAN single point with band energies, 6 runs (12 atoms, 32 k-points): from 4 s (bands at 134 k-points) to 15 s (bands at 260 k-points) on 16 vCPUs, summing to 57 s.", "r²SCAN single point with band energies (12 atoms, 32 k-points, bands at 1 k-point): 6 s on 4 vCPUs (AMD EPYC).", "BoltzTraP2, band interpolation and Boltzmann transport (12 atoms, 7 bands, 716 irreducible k-points): 39 s on 4 vCPUs (AMD EPYC).", "Together these used 18 vCPU-minutes."]}}